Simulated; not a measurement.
{"formula": "Ho4RuBr5", "space_group": "P4_2/nnm", "property": "orbital make-up of the electronic states", "method": {"name": "r²SCAN+rVV10, with Löwdin's projections of the states", "program": "our DFT code", "known_error": "In our tests on 61 crystals, our DFT code and VASP agreed within 0.05 eV on a centre and 1 point on a share nine times in ten, but another choice of orbitals often changes a share by 10 to 60% of itself, and typically moves a centre by 0.1 eV, or by 0.3 for an early metal's d and 0.7 for a metal's p."}, "notes": ["Our DFT code projects the states on free atoms' orbitals, made orthogonal by Löwdin's method, and our own script averages over energy, so counts and shares are approximate.", "A shell's centre is the mean energy of the middle 80% of its filled states, over all its element's atoms, and its marks are the means around their 10% and 90% points. Its count includes its share of the bonds, so a formally empty shell has one too.", "Energies are from the valence-band top, and states are counted down to −12 eV, or −17 for Ho 5d and Br 4p. A shell may have gaps between its marks, so its centre is a mean and needn't be a level. Weight in a distant band can pull a mark far out, and the centre too.", "The shares of the highest filled and the lowest empty state are means over any states that are degenerate with them. Those within 0.3 eV can differ, since a flatter band nearby can outweigh that state.", "The rest of the states lies in shells that aren't named, such as most elements' outer s, or in no orbital, as between the atoms. Most metals' empty p shells aren't projected on, so their neighbours' counts and shares take in part of that weight.", "The d shell of Ho is wide enough to take in part of the neighbours' states, so its weight in the filled states can be too high.", "These states are calculated without spin–orbit coupling, which would split Br 4p.", "The remaining notes are on the crystal's structure and ground state.", "Ho is calculated as trivalent, with its 4f electrons held in the core, so their moment and levels are left out. Its PAW file is pslibrary's, regenerated with an added f projector that was set by agreement with VASP."], "caution": "The crystal's structure or ground state is in some doubt; see the notes after the results.", "structure": {"origin_choice": 2, "cell": {"a": 11.569, "c": 16.836}, "sites": [["Ho", "8m", 0.1176, 0.8824, 0.3435], ["Ho", "8m", 0.1366, 0.8634, 0.0216], ["Ho", "16n", 0.0805, 0.1331, 0.8267], ["Ru", "8m", 0.1471, 0.8529, 0.1797], ["Br", "8k", 0.1198, 0.1198, 0], ["Br", "8m", 0.1126, 0.8874, 0.838], ["Br", "8m", 0.122, 0.878, 0.5215], ["Br", "16n", 0.124, 0.1509, 0.3396]], "relaxed_in": "r²SCAN+rVV10", "starting_structure": "a calculated one from the Materials Project"}, "values": {"filled_shells": {"Ho 5d": {"electrons_per_atom": 1.8, "centre_eV": -2.87, "lower_mark_eV": -6.3, "upper_mark_eV": -0.3}, "Ru 4d": {"electrons_per_atom": 7.3, "centre_eV": -2.18, "lower_mark_eV": -2.9, "upper_mark_eV": -1.7}, "Br 4p": {"electrons_per_atom": 5.3, "centre_eV": -5.61, "lower_mark_eV": -6.8, "upper_mark_eV": -4.7}}, "shares_within_0.3_eV_of_the_valence_band_top_percent": {"Ho 5d": 65, "Br 4p": 7, "Ru 4d": 1, "the rest": 28}, "shares_within_0.3_eV_of_the_conduction_band_bottom_percent": {"Ho 5d": 80, "Br 4p": 10, "Ru 4d": 3, "the rest": 7}, "shares_of_the_highest_filled_state_percent": {"Ho 5d": 63, "Br 4p": 8, "the rest": 28}, "shares_of_the_lowest_empty_state_percent": {"Ho 5d": 76, "Br 4p": 13, "Ru 4d": 3, "the rest": 8}}, "ground_state": {"method": "r²SCAN+rVV10", "program": "our DFT code", "energy_above_hull_meV_per_atom": 0, "magnetic_order_without_4f_moments": "none"}, "notes_on_the_results": {"notes": ["The remaining notes are on the crystal's structure and ground state.", "In r²SCAN+rVV10, a gap as narrow as this crystal's is often half the real one, or less."]}, "run_times": {"this_property": ["Our DFT code, r²SCAN+rVV10 single point with density of states (80 atoms, 3×3×3 k-mesh, 100-point k-mesh for the density of states): 14 min on 16 vCPUs (Intel Xeon)."]}}